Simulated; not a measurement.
{"material": "amorphous Sb₃₀Ge₁₄Se₄₀Te₁₆", "family": "infrared chalcogenide glasses", "design": {"base": "Se", "second": "Sb", "second_percent": 30, "third": "Ge", "third_percent": 14, "fourth": "Te", "fourth_percent": 16}, "nominal_atomic_percent": {"Ge": 14.0, "Sb": 30.0, "Se": 40.0, "Te": 16.0}, "method": "One cell of this glass, which learned potentials quenched from the melt and DFT then relaxed. One cell's values scatter about the glass's. The melts were cooled under a load, which was chosen to bring six trial glasses near their measured densities. So fast a quench leaves more disorder than a real glass has, and the composition may really crystallise or unmix. VASP then calculated the cells in r²SCAN+rVV10 at one k-point, without spin. A cell counts as relaxed if no force is over 0.15 eV/Å. A learned potential proposes how the ions follow a strain or a field, and directions in which it slides are pinned. That can leave one cell's modulus a fifth too high. The moduli are Voigt's averages, an upper bound. Neighbours are counted within 0.4 Å of the sum of their covalent radii but not across four-membered rings, and their means are over the atoms. The mean bond length averages each kind of bond's median. The formation energy is from the elements' crystals and molecules, whose runs had their own cutoff and k-meshes, with no correction. The electrons' responses are plain r²SCAN's. The spectrum is of independent electrons on a finer mesh, with the empty bands raised by HSE06's shift. Tauc's line is fitted where α is 100,000 to 400,000 per cm. The index is at 1550 nm, from that spectrum alone. The index leaves out the defects' absorption, below the Tauc gap or under 0.25 eV in r²SCAN. A nearly gapless cell's index can be a fifth from the others'.", "check_against_measurements": {"summary": "Against measurements on chalcogenide films and glasses, this method's mean error, and its root-mean-square error in a change, were: density 3% low and 4% (32 cases, and 1 with no value); Young's modulus 14% low and 20% (32 cases); index 7% high and 11% (18 cases); dielectric constant κ 4% high and 24% (8 cases, and 2 with no value); Tauc gap 22% low and 29% (27 cases). Over amorphous materials of all sorts, they were 1% high and 2% for 50 bond lengths, and 1% high and 13% for 53 coordination numbers. Between like materials the Tauc gap did no better than predicting no change. There were too few cases to judge dielectric constant κ. No formation energy or thermal conductivity was compared.", "properties": {"density": {"bar": "met", "least_change_taken_as_resolved": "10%"}, "Young's modulus": {"bar": "missed, with an error in a change of 20%, against a bar of 13% and 44% for predicting no change", "least_change_taken_as_resolved": "22%"}, "refractive index": {"bar": "missed, with an error in a change of 11%, against a bar of 3.5% and 22% for predicting no change", "least_change_taken_as_resolved": "13%"}, "mean bond length": {"bar": "missed, with an error in a change of 2.7% among films, against a bar of 2% and 22% for predicting no change", "least_change_taken_as_resolved": "4%"}, "mean coordination number": {"bar": "missed, with an error in a change of 13% (15% among films), against a bar of 10% and 69% for predicting no change", "least_change_taken_as_resolved": "17%"}}, "failed": {"Tauc gap, between like materials": "an error in a change of 29%, against a bar of 9% and 24% for predicting no change"}}, "atoms_in_the_cell": {"Ge": 14, "Sb": 30, "Se": 40, "Te": 16}, "density_g_per_cm3": 5.229, "youngs_modulus_gpa": 20.128, "mean_coordination": 2.86, "mean_bond_length_angstrom": 2.688, "formation_energy_ev_per_atom": -0.11, "refractive_index": 3.905, "tauc_gap_ev": 0.908, "bulk_modulus_gpa": 15.314, "shear_modulus_gpa": 7.857, "hse06_gap_between_levels_at_gamma_ev": 0.985, "failures": ["It gave no response to a field. The electrons didn't reach self-consistency."], "structure_from_the_learned_potential": {"cubic_cell_side_angstrom": 14.536, "positions_angstrom": {"Ge": [[5.39, 10.779, 1.662], [0.104, 12.108, 5.859], [10.894, 3.97, 13.456], [4.104, 0.16, 13.889], [11.105, 5.57, 2.895], [2.323, 8.296, 13.775], [9.611, 12.855, 12.561], [12.505, 4.427, 4.605], [7.911, 2.85, 5.106], [13.655, 7.38, 0.84], [4.648, 12.266, 13.514], [10.954, 0.032, 13.684], [13.404, 4.586, 8.352], [3.118, 12.48, 3.555]], "Sb": [[8.218, 0.03, 9.341], [10.553, 1.839, 7.52], [13.199, 11.472, 11.673], [3.687, 2.072, 2.073], [10.937, 12.764, 3.441], [8.454, 14.13, 2.986], [3.861, 4.968, 11.93], [0.409, 5.063, 0.871], [5.535, 5.569, 3.63], [3.9, 13.816, 7.667], [2.776, 2.951, 8.322], [8.829, 10.024, 5.024], [7.299, 8.027, 14.173], [10.198, 6.822, 8.951], [6.381, 7.798, 10.4], [13.832, 8.079, 10.959], [4.529, 1.127, 11.396], [10.42, 1.621, 2.267], [1.114, 1.332, 5.056], [0.196, 7.323, 4.562], [2.409, 8.297, 3.014], [5.246, 9.637, 7.185], [12.172, 9.915, 6.967], [8.776, 10.679, 9.118], [5.229, 11.727, 10.809], [12.214, 10.678, 14.348], [1.45, 10.788, 9.135], [8.985, 7.229, 2.582], [12.457, 0.868, 11.661], [7.226, 3.856, 9.775]], "Se": [[5.968, 8.486, 1.839], [6.757, 11.917, 0.109], [3.008, 13.364, 10.087], [9.729, 10.743, 13.604], [10.909, 9.189, 9.754], [13.583, 10.348, 4.683], [3.279, 11.059, 0.572], [12.349, 5.732, 10.249], [5.733, 1.091, 0.888], [1.242, 0.761, 7.571], [0.521, 9.27, 0.751], [8.113, 0.513, 5.431], [9.461, 1.826, 14.214], [1.162, 4.979, 7.94], [7.895, 5.739, 0.704], [7.594, 8.501, 7.823], [5.144, 7.432, 12.804], [7.666, 6.569, 4.713], [2.768, 6.417, 1.194], [9.148, 3.939, 6.859], [10.229, 11.77, 6.409], [4.015, 9.43, 9.519], [12.578, 7.691, 2.971], [1.134, 10.232, 11.778], [12.875, 2.336, 8.688], [0.277, 4.749, 3.721], [2.082, 0.693, 0.582], [14.529, 13.734, 4.135], [12.066, 4.224, 1.165], [5.475, 11.646, 3.82], [9.849, 10.561, 2.658], [13.124, 3.01, 12.896], [7.467, 10.057, 11.376], [9.447, 2.168, 10.24], [10.475, 8.135, 5.667], [8.796, 3.543, 3.009], [12.073, 13.569, 1.032], [5.631, 3.559, 5.31], [12.327, 5.739, 6.59], [10.6, 12.716, 10.421]], "Te": [[3.666, 6.883, 5.286], [8.696, 6.172, 11.307], [11.763, 7.783, 13.684], [0.999, 6.25, 12.349], [0.311, 8.326, 8.266], [4.547, 5.471, 9.262], [7.187, 13.926, 11.94], [12.195, 1.906, 4.957], [6.381, 12.243, 7.532], [0.068, 13.768, 12.479], [13.544, 12.488, 8.191], [6.288, 3.294, 12.421], [5.948, 1.553, 8.335], [2.071, 2.577, 11.06], [3.866, 0.441, 4.48], [2.627, 11.428, 6.137]]}}, "structure_relaxed_by_dft": {"cubic_cell_side_angstrom": 14.635, "positions_angstrom": {"Ge": [[5.433, 10.733, 1.653], [0.136, 12.711, 5.855], [10.87, 4.036, 13.642], [4.18, 0.117, 13.841], [11.091, 5.717, 3.035], [2.316, 8.291, 14.087], [9.503, 13.049, 12.59], [12.547, 4.455, 4.655], [7.669, 2.953, 5.347], [13.669, 7.536, 0.882], [4.703, 12.284, 13.571], [10.867, 0.169, 13.665], [13.631, 4.469, 8.425], [3.137, 12.296, 3.582]], "Sb": [[9.215, 0.017, 9.041], [10.863, 2.193, 7.83], [13.306, 11.672, 12.093], [4.033, 1.965, 1.988], [10.978, 12.888, 3.952], [8.503, 14.292, 3.301], [3.888, 4.98, 11.367], [0.263, 5.17, 1.052], [5.467, 5.715, 3.619], [3.944, 13.666, 7.639], [3.027, 2.939, 7.893], [9.003, 10.101, 5.237], [7.254, 7.918, 14.112], [10.436, 6.811, 9.155], [6.397, 7.743, 10.339], [13.794, 7.848, 11.377], [4.605, 1.114, 11.32], [10.385, 1.72, 2.495], [1.552, 1.254, 4.593], [14.482, 7.631, 4.698], [2.234, 8.476, 3.227], [5.236, 9.664, 7.215], [12.5, 10.164, 7.238], [8.88, 10.444, 9.189], [5.304, 11.708, 10.858], [12.222, 11.279, 0.18], [1.283, 10.785, 9.23], [8.899, 7.318, 2.529], [12.526, 0.974, 11.69], [7.251, 3.75, 9.469]], "Se": [[5.902, 8.404, 1.684], [6.781, 11.904, 0.121], [3.071, 13.331, 10.061], [9.92, 10.951, 13.613], [11.11, 9.135, 10.113], [13.646, 10.691, 4.885], [3.292, 11.153, 0.651], [12.47, 5.445, 10.383], [5.956, 0.927, 0.649], [1.511, 0.708, 7.184], [0.481, 9.394, 0.886], [7.937, 0.613, 5.662], [9.44, 1.952, 14.34], [1.2, 5.07, 7.974], [7.918, 5.697, 0.727], [7.702, 8.378, 7.924], [5.102, 7.303, 12.79], [7.656, 6.671, 4.697], [2.663, 6.543, 1.474], [8.551, 4.269, 7.133], [10.23, 12.169, 6.429], [4.089, 9.27, 9.506], [12.48, 7.933, 2.949], [0.838, 10.158, 12.005], [13.383, 2.139, 8.665], [0.179, 5.041, 3.894], [2.252, 0.759, 0.559], [0.421, 13.867, 3.571], [12.065, 4.353, 1.288], [5.501, 11.343, 3.893], [9.932, 10.782, 2.855], [13.113, 3.047, 13.087], [7.565, 10.052, 11.412], [9.675, 2.233, 10.345], [10.702, 8.303, 5.86], [8.861, 3.649, 3.361], [11.981, 13.839, 0.926], [5.364, 3.564, 5.141], [12.235, 5.505, 6.777], [10.675, 12.921, 10.457]], "Te": [[3.595, 6.932, 5.332], [8.731, 6.046, 11.283], [11.917, 7.898, 13.643], [0.982, 6.126, 12.784], [0.066, 8.424, 8.189], [4.948, 5.516, 8.733], [7.099, 13.925, 11.814], [12.439, 1.896, 4.827], [6.525, 12.168, 7.818], [0.094, 14.027, 12.591], [13.754, 12.509, 8.688], [5.962, 3.398, 12.448], [5.801, 1.49, 8.276], [2.192, 2.578, 10.611], [4.22, 0.147, 4.237], [2.569, 11.352, 6.293]]}}, "run_times": ["melt and quench on a learned NEP in LAMMPS, and an anneal on PET-MAD-S 1.6, 6 runs (100 atoms): 1,017 to 1,282 s each on 4 vCPUs (AMD EPYC).", "r²SCAN+rVV10 relaxation in VASP, 6 runs (100 atoms): 1,000 to 2,300 s each on 16 vCPUs (AMD EPYC).", "r²SCAN response to a field in VASP, 3 runs (100 atoms): 1,826 to 3,562 s each on 16 vCPUs (AMD EPYC).", "r²SCAN+rVV10 force constants in VASP, 3 runs (100 atoms): 627 to 755 s each on 16 vCPUs (AMD EPYC).", "r²SCAN+rVV10 elastic constants in VASP, 6 runs (100 atoms): 894 to 1,393 s each on 16 vCPUs (AMD EPYC).", "HSE06 levels in VASP, 4 runs (100 atoms): 205 to 322 s each on 16 vCPUs (AMD EPYC, Intel Xeon).", "r²SCAN optical spectrum in VASP, 4 runs (100 atoms): 634 to 826 s each on 16 vCPUs (AMD EPYC, Intel Xeon).", "r²SCAN response to a field in VASP, with no result: 9,199 s on 16 vCPUs (AMD EPYC)."]}